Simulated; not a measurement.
{"subject": "A step of wet etching: the Ge–O bond of GeF₃–OGe(OH)₃, attacked in water by H₃PO₄, with 3 further water molecules", "context": "The cluster is a free molecule that stands for one site of GeO₂, with no lattice to hold it. The etchant is met in hot phosphoric acid. Clusters and etchants are crossed systematically, so this needn't be a workable etch, and one step's rate isn't a film's etch rate.", "cluster_smiles": "[OH][Ge]([OH])([OH])[O:2][Ge:1]([F])([F])[F]", "etchant_smiles": "[OH:3]P(O)(O)=O", "numbered_atoms": "1 is the centre, 2 leaves it, and 3 or an atom like it attacks. Protons on N, O, S and halogens are free to move, so the names are of the starting forms.", "total_charge": 0, "method": {"search": "A learned potential (OrbMol-v2), with a correction for the solvent that we fitted to DFT, searched at random for the complexes, intermediates and saddles, with protons passing directly or by way of the other molecules. It kept only paths on which the named etchant breaks the named bond, though a water may bind the centre too, and which leave the cluster's other bonds whole. So an attack by another of the molecules, on another bond or on a capping group may be faster. Most of that search ran on a quicker network that we taught to copy the potential, which then refined the lowest. All structures are closed shells, so no path by way of radicals, or of the solid's own electrons and holes, was searched.", "structures_and_vibrations": "B3LYP-D4 in PySCF, in a C-PCM continuum of water with SMD's radii (but at least 2 Å for metals), then converged the lowest candidates, followed each saddle downhill to both its ends by relaxations in short steps, and gave the vibrations, by differences of its forces. Its basis is def2-SVP on H to F, and def2-TZVP on heavier atoms without the main groups' f functions, with diffuse functions on N, chalcogens and halogens. Every structure, vibration and energy here is from DFT or beyond. ", "energies": "Final energies are single points by PySCF, in the def2-TZVPD basis with density fitting, in SMD's continuum of water at 25 °C, with SMD18's radii for Br and I and at least 2 Å for each metal. Elements past Kr have def2's scalar-relativistic core potentials, and there is no other relativity, no spin–orbit coupling and no counterpoise correction. The second continuum is C-PCM, with 1.2 times the van der Waals radii (1.32 Å for H, and at least 2.4 Å for metals) and no surface tensions. The values in a vacuum are on the same structures. There most ions with two or more negative charges don't bind their last electrons, which only the basis holds in. CCSD(T) is a composite estimate of its basis limit in a vacuum, with ωB97M-V's solvation energy added: Hartree–Fock in quadruple zeta, MP2's correlation extrapolated from triple and quadruple zeta (both by PySCF), and Psi4's DLPNO-CCSD(T) less its local MP2 in triple zeta, with its normal cut-offs, but for a tight one on pairs and looser ones on triples. The bases are jun-cc-pV(n+d)Z for H, B to F and Al to Cl, cc-pwCVnZ for the d block, and aug-cc-pwCVnZ less its highest diffuse shell for the heavier p block, with core potentials from Cu on. The d block's outer cores and the heavier p block's d shells are correlated, and other cores are frozen. On 14 small reactions of ours, the local approximation was 0.014 eV (0.6% of their mean size) from canonical CCSD(T) on average, and at most 0.04 eV (3%), and bound every complex a little too weakly.", "charges_and_bond_orders": "Charges, Wiberg's bond orders (both in intrinsic atomic orbitals) and frontier levels are ωB97M-V's in SMD. Atoms are numbered by their lines in that point's own structure, and angles are in degrees.", "free_energies": "A free energy adds to each method's energy the zero-point and thermal terms of a rigid rotor and harmonic oscillator, with Grimme's free-rotor entropy for soft modes, at 1 mol/L. Each state is the lowest arrangement that was found for it, with no symmetry number or entropy of conformers, so values are for one bond. Changes of conformer and of hydrogen bonds, the moves of protons away from an intermediate's centre or within the reactants' and products' complexes, and a metal's uptake of water are all taken to be fast.", "barriers_and_rates": "The barrier is the largest rise in free energy along the path, from the separate reactants, their complex, or any intermediate that is reached before that rise's top. B3LYP-D4, with estimated thermal terms, judges which minima off the path are so reached. But where such a minimum seemed deep enough to raise the barrier, and its way in lay within about 30 kJ/mol of that top, ωB97M-V at 25 °C settles it for all methods. Every method's barrier is along the path that is lowest by ωB97M-V, which needn't be its own lowest. Rates are Eyring's, with no tunnelling or recrossing. The continuum is that of pure water at 25 °C at every temperature, which is a rough stand-in for a hot or concentrated bath, and its own entropy is counted in the energy. Bringing molecules together costs a gas's entropy here, so a barrier from the separate reactants probably grows too fast with temperature, by roughly 15 kJ/mol in 100 K, and these rates give no reliable activation energy."}, "known_errors": "These calculations missed their check against measurements, in every method. On 31 measured rates of molecules in water, ωB97M-V's barriers are 13 kJ/mol (17%) off on average, which is over a hundredfold in rate. It orders 49 of 53 clearly different pairs of molecules' rates rightly, but its differences are about as far off as the measured ones are large. Against 19 etch rates of Si, Ge and their compounds, each taken as one site's barrier, it's 27 kJ/mol (30%) off, and orders only 16 of 21 clear pairs rightly, so it doesn't predict selectivities. Its 22 activation energies are 30 kJ/mol (51%) too low on average. No molecule tested an oxidation, fluoride's attack on Si, or any bond of Si or Ge but Si–O, and nothing tested HfO₂, ZrO₂, a low-k film or any III–V compound but AlN. In our own tests, three new searches in place of the one, with an earlier and less thorough way of following them up, moved 102 barriers by 4 kJ/mol (6%) on average, 13 of them by over 10, and by at most 26. Converging and vibrating the structures again in a triple-zeta basis on every atom moved 21 smaller cases' barriers by 1.2 kJ/mol (1.4%) on average, and by at most 4. The forces leave out the grid's response. Adding it, on a finer grid, moved 34 structures' free energies by 0.3 kJ/mol on average (0.4% of a typical barrier), and by at most 3.", "separate_reactants": {"about": "The zero of every level is the cluster alone at 1 mol/L, and the etchant together with its waters at 1 mol/L, each in the continuum.", "cluster": {"centre": "Ge6", "centre's_charge": 2.01, "centre's_neighbours": [{"atoms": "Ge6–O5", "group": "O(Ge), which leaves", "length_ang": 1.719, "bond_order": 0.86, "charge": -0.92, "hydrogen_bonds_accepted": 0}, {"atoms": "Ge6–F7", "group": "F", "length_ang": 1.729, "bond_order": 0.68, "charge": -0.54, "hydrogen_bonds_accepted": 0, "angle_from_the_leaving_atom": 109}, {"atoms": "Ge6–F8", "group": "F", "length_ang": 1.732, "bond_order": 0.67, "charge": -0.54, "hydrogen_bonds_accepted": 0, "angle_from_the_leaving_atom": 114}, {"atoms": "Ge6–F9", "group": "F", "length_ang": 1.732, "bond_order": 0.67, "charge": -0.54, "hydrogen_bonds_accepted": 0, "angle_from_the_leaving_atom": 114}], "highest_filled_eV": -11.816, "lowest_empty_eV": -0.016}, "etchant_with_its_waters": {"molecules": "H₃PO₄ + 3 H₂O", "highest_filled_eV": -11.023, "imaginary_modes_counted_as_real_per_cm": ["14i"]}}, "mechanism": "associative: the centre takes a new group, and the bond breaks afterwards", "lowest_path_found": [{"point": "the reactants' complex", "molecules": "Ge₂H₃O₄F₃ + H₃PO₄ + 3 H₂O", "free_energy_at_25_C_kJ_per_mol": {"ωB97M-V": 14.8, "PBE0-D3(BJ)": 11.9, "r²SCAN-D4": 6.9, "LC-ωPBE-D3(BJ)": 17.8, "ωB97M-V in C-PCM": 15.5}, "energy_without_thermal_terms_by_ωB97M-V_kJ_per_mol": -53.2, "centre": "Ge6", "centre's_charge": 1.98, "centre's_neighbours": [{"atoms": "Ge6–O5", "group": "O(Ge), which leaves", "length_ang": 1.716, "bond_order": 0.86, "charge": -0.92, "hydrogen_bonds_accepted": 0}, {"atoms": "Ge6–F7", "group": "F", "length_ang": 1.732, "bond_order": 0.67, "charge": -0.54, "hydrogen_bonds_accepted": 0, "angle_from_the_leaving_atom": 117}, {"atoms": "Ge6–F8", "group": "F", "length_ang": 1.728, "bond_order": 0.68, "charge": -0.54, "hydrogen_bonds_accepted": 0, "angle_from_the_leaving_atom": 114}, {"atoms": "Ge6–F9", "group": "F", "length_ang": 1.737, "bond_order": 0.67, "charge": -0.55, "hydrogen_bonds_accepted": 0, "angle_from_the_leaving_atom": 109}], "imaginary_modes_counted_as_real_per_cm": ["20i"]}, {"point": "held point 1", "what": "No lower saddle was found for this part, in which Ge6–O12 forms and H22 moves from O12 to O15. In its place this is the structure relaxed with Ge6–O12 held apart, from which DFT falls to the bonded side when it's let go.", "force_left_on_that_bond_eV_per_ang": 0.09, "free_energy_at_25_C_kJ_per_mol": {"ωB97M-V": 14.8, "PBE0-D3(BJ)": 10.5, "r²SCAN-D4": 7.3, "LC-ωPBE-D3(BJ)": 16.2, "ωB97M-V in C-PCM": 15.8}, "energy_without_thermal_terms_by_ωB97M-V_kJ_per_mol": -54.6, "note": "By ωB97M-V, with the thermal terms, it lies under a neighbouring minimum, and so is no barrier from that side.", "centre": "Ge6", "centre's_charge": 2.0, "centre's_neighbours": [{"atoms": "Ge6–O5", "group": "O(Ge), which leaves", "length_ang": 1.713, "bond_order": 0.86, "charge": -0.91, "hydrogen_bonds_accepted": 0}, {"atoms": "Ge6–F7", "group": "F", "length_ang": 1.731, "bond_order": 0.67, "charge": -0.54, "hydrogen_bonds_accepted": 0, "angle_from_the_leaving_atom": 116}, {"atoms": "Ge6–F8", "group": "F", "length_ang": 1.732, "bond_order": 0.68, "charge": -0.54, "hydrogen_bonds_accepted": 0, "angle_from_the_leaving_atom": 109}, {"atoms": "Ge6–F9", "group": "F", "length_ang": 1.73, "bond_order": 0.68, "charge": -0.54, "hydrogen_bonds_accepted": 0, "angle_from_the_leaving_atom": 113}, {"atoms": "Ge6–O12", "group": "OH(P)", "length_ang": 3.457, "bond_order": 0, "charge": -0.87, "hydrogen_bonds_accepted": 0, "angle_from_the_leaving_atom": 87}], "other_imaginary_modes_counted_as_real_per_cm": ["16i"]}, {"point": "intermediate 1", "what": "an adduct", "molecules": "Ge₂H₅PO₈F₃⁻ + H₃O⁺ + 2 H₂O", "free_energy_at_25_C_kJ_per_mol": {"ωB97M-V": -31.7, "PBE0-D3(BJ)": -33.8, "r²SCAN-D4": -43.1, "LC-ωPBE-D3(BJ)": -30.5, "ωB97M-V in C-PCM": -27.4}, "energy_without_thermal_terms_by_ωB97M-V_kJ_per_mol": -112.2, "centre": "Ge6", "centre's_charge": 1.89, "centre's_neighbours": [{"atoms": "Ge6–O5", "group": "O(Ge), which leaves", "length_ang": 1.775, "bond_order": 0.74, "charge": -0.93, "hydrogen_bonds_accepted": 0}, {"atoms": "Ge6–F7", "group": "F", "length_ang": 1.78, "bond_order": 0.58, "charge": -0.56, "hydrogen_bonds_accepted": 1, "angle_from_the_leaving_atom": 116}, {"atoms": "Ge6–F8", "group": "F", "length_ang": 1.782, "bond_order": 0.6, "charge": -0.57, "hydrogen_bonds_accepted": 0, "angle_from_the_leaving_atom": 123}, {"atoms": "Ge6–F9", "group": "F", "length_ang": 1.8, "bond_order": 0.57, "charge": -0.61, "hydrogen_bonds_accepted": 0, "angle_from_the_leaving_atom": 92}, {"atoms": "Ge6–O14", "group": "O(P)", "length_ang": 1.895, "bond_order": 0.52, "charge": -0.95, "hydrogen_bonds_accepted": 0, "angle_from_the_leaving_atom": 94}]}, {"point": "saddle 1", "what": "Between the two ends of its descents, Ge6–O15 forms.", "unstable_mode_per_cm": "87i", "that_mode_mostly_changes": ["Ge6–O15"], "free_energy_at_25_C_kJ_per_mol": {"ωB97M-V": -12.8, "PBE0-D3(BJ)": -9.1, "r²SCAN-D4": -22.1, "LC-ωPBE-D3(BJ)": -8.9, "ωB97M-V in C-PCM": -8.8}, "energy_without_thermal_terms_by_ωB97M-V_kJ_per_mol": -90.4, "centre": "Ge6", "centre's_charge": 1.87, "centre's_neighbours": [{"atoms": "Ge6–O5", "group": "O(Ge), which leaves", "length_ang": 1.778, "bond_order": 0.73, "charge": -0.93, "hydrogen_bonds_accepted": 0}, {"atoms": "Ge6–F7", "group": "F", "length_ang": 1.787, "bond_order": 0.58, "charge": -0.56, "hydrogen_bonds_accepted": 1, "angle_from_the_leaving_atom": 139}, {"atoms": "Ge6–F8", "group": "F", "length_ang": 1.78, "bond_order": 0.58, "charge": -0.56, "hydrogen_bonds_accepted": 1, "angle_from_the_leaving_atom": 111}, {"atoms": "Ge6–F9", "group": "F", "length_ang": 1.795, "bond_order": 0.57, "charge": -0.6, "hydrogen_bonds_accepted": 0, "angle_from_the_leaving_atom": 91}, {"atoms": "Ge6–O14", "group": "O(P)", "length_ang": 1.896, "bond_order": 0.51, "charge": -0.95, "hydrogen_bonds_accepted": 0, "angle_from_the_leaving_atom": 91}, {"atoms": "Ge6–O15", "group": "OH₂", "length_ang": 3.194, "bond_order": 0.04, "charge": -0.81, "hydrogen_bonds_accepted": 0, "angle_from_the_leaving_atom": 72}]}, {"point": "intermediate 2", "what": "an adduct", "molecules": "Ge₂H₈PO₉F₃ + 2 H₂O", "free_energy_at_25_C_kJ_per_mol": {"ωB97M-V": -59.0, "PBE0-D3(BJ)": -51.3, "r²SCAN-D4": -68.8, "LC-ωPBE-D3(BJ)": -54.0, "ωB97M-V in C-PCM": -63.3}, "energy_without_thermal_terms_by_ωB97M-V_kJ_per_mol": -140.6, "centre": "Ge6", "centre's_charge": 1.82, "centre's_neighbours": [{"atoms": "Ge6–O5", "group": "O(Ge), which leaves", "length_ang": 1.831, "bond_order": 0.64, "charge": -0.94, "hydrogen_bonds_accepted": 0}, {"atoms": "Ge6–F7", "group": "F", "length_ang": 1.834, "bond_order": 0.5, "charge": -0.61, "hydrogen_bonds_accepted": 1, "angle_from_the_leaving_atom": 95}, {"atoms": "Ge6–F8", "group": "F", "length_ang": 1.805, "bond_order": 0.55, "charge": -0.62, "hydrogen_bonds_accepted": 0, "angle_from_the_leaving_atom": 93}, {"atoms": "Ge6–F9", "group": "F", "length_ang": 1.804, "bond_order": 0.54, "charge": -0.62, "hydrogen_bonds_accepted": 0, "angle_from_the_leaving_atom": 95}, {"atoms": "Ge6–O12", "group": "O(P)", "length_ang": 1.935, "bond_order": 0.45, "charge": -0.95, "hydrogen_bonds_accepted": 0, "angle_from_the_leaving_atom": 94}, {"atoms": "Ge6–O16", "group": "OH₂", "length_ang": 2.015, "bond_order": 0.4, "charge": -0.67, "hydrogen_bonds_accepted": 0, "angle_from_the_leaving_atom": 180}]}, {"point": "saddle 2", "what": "Between the two ends of its descents, H24 moves from O16 to O5 and H27 moves from O15 to O16.", "unstable_mode_per_cm": "441i", "that_mode_mostly_changes": ["O5–H24", "O16–H24"], "free_energy_at_25_C_kJ_per_mol": {"ωB97M-V": -14.9, "PBE0-D3(BJ)": -13.6, "r²SCAN-D4": -35.1, "LC-ωPBE-D3(BJ)": -13.5, "ωB97M-V in C-PCM": -13.8}, "energy_without_thermal_terms_by_ωB97M-V_kJ_per_mol": -92.3, "centre": "Ge6", "centre's_charge": 1.79, "centre's_neighbours": [{"atoms": "Ge6–O5", "group": "O(Ge), which leaves", "length_ang": 1.928, "bond_order": 0.49, "charge": -0.86, "hydrogen_bonds_accepted": 1}, {"atoms": "Ge6–F7", "group": "F", "length_ang": 1.846, "bond_order": 0.5, "charge": -0.6, "hydrogen_bonds_accepted": 1, "angle_from_the_leaving_atom": 176}, {"atoms": "Ge6–F8", "group": "F", "length_ang": 1.808, "bond_order": 0.55, "charge": -0.62, "hydrogen_bonds_accepted": 0, "angle_from_the_leaving_atom": 92}, {"atoms": "Ge6–F9", "group": "F", "length_ang": 1.834, "bond_order": 0.51, "charge": -0.6, "hydrogen_bonds_accepted": 1, "angle_from_the_leaving_atom": 89}, {"atoms": "Ge6–O13", "group": "O(P)", "length_ang": 1.928, "bond_order": 0.47, "charge": -0.96, "hydrogen_bonds_accepted": 0, "angle_from_the_leaving_atom": 87}, {"atoms": "Ge6–O15", "group": "OH", "length_ang": 1.886, "bond_order": 0.57, "charge": -0.82, "hydrogen_bonds_accepted": 2, "angle_from_the_leaving_atom": 90}], "other_changing_bonds": [{"atoms": "O5–H24", "length_ang": 1.27, "bond_order": 0.36}, {"atoms": "O15–H27", "length_ang": 1.721, "bond_order": 0.11}, {"atoms": "O16–H24", "length_ang": 1.157, "bond_order": 0.47}]}, {"point": "intermediate 3", "what": "an adduct", "molecules": "Ge₂H₈PO₉F₃ + 2 H₂O", "free_energy_at_25_C_kJ_per_mol": {"ωB97M-V": -42.9, "PBE0-D3(BJ)": -38.0, "r²SCAN-D4": -55.3, "LC-ωPBE-D3(BJ)": -39.5, "ωB97M-V in C-PCM": -48.6}, "energy_without_thermal_terms_by_ωB97M-V_kJ_per_mol": -117.3, "centre": "Ge6", "centre's_charge": 1.82, "centre's_neighbours": [{"atoms": "Ge6–O5", "group": "OH(Ge), which leaves", "length_ang": 1.995, "bond_order": 0.41, "charge": -0.79, "hydrogen_bonds_accepted": 0}, {"atoms": "Ge6–F7", "group": "F", "length_ang": 1.805, "bond_order": 0.55, "charge": -0.61, "hydrogen_bonds_accepted": 0, "angle_from_the_leaving_atom": 90}, {"atoms": "Ge6–F8", "group": "F", "length_ang": 1.806, "bond_order": 0.55, "charge": -0.6, "hydrogen_bonds_accepted": 0, "angle_from_the_leaving_atom": 86}, {"atoms": "Ge6–F9", "group": "F", "length_ang": 1.83, "bond_order": 0.52, "charge": -0.59, "hydrogen_bonds_accepted": 1, "angle_from_the_leaving_atom": 176}, {"atoms": "Ge6–O13", "group": "O(P)", "length_ang": 1.924, "bond_order": 0.47, "charge": -0.95, "hydrogen_bonds_accepted": 0, "angle_from_the_leaving_atom": 87}, {"atoms": "Ge6–O15", "group": "OH", "length_ang": 1.867, "bond_order": 0.58, "charge": -0.81, "hydrogen_bonds_accepted": 2, "angle_from_the_leaving_atom": 89}]}, {"point": "saddle 3", "what": "Between the two ends of its descents, Ge6–O5 breaks.", "unstable_mode_per_cm": "46i", "that_mode_mostly_changes": ["O5–Ge6"], "free_energy_at_25_C_kJ_per_mol": {"ωB97M-V": -10.5, "PBE0-D3(BJ)": -5.3, "r²SCAN-D4": -22.7, "LC-ωPBE-D3(BJ)": -5.1, "ωB97M-V in C-PCM": -2.5}, "energy_without_thermal_terms_by_ωB97M-V_kJ_per_mol": -91.2, "centre": "Ge6", "centre's_charge": 1.83, "centre's_neighbours": [{"atoms": "Ge6–O5", "group": "OH(Ge), which leaves", "length_ang": 2.557, "bond_order": 0.13, "charge": -0.79, "hydrogen_bonds_accepted": 1}, {"atoms": "Ge6–F7", "group": "F", "length_ang": 1.773, "bond_order": 0.59, "charge": -0.59, "hydrogen_bonds_accepted": 0, "angle_from_the_leaving_atom": 175}, {"atoms": "Ge6–F8", "group": "F", "length_ang": 1.834, "bond_order": 0.5, "charge": -0.57, "hydrogen_bonds_accepted": 2, "angle_from_the_leaving_atom": 85}, {"atoms": "Ge6–F9", "group": "F", "length_ang": 1.832, "bond_order": 0.51, "charge": -0.6, "hydrogen_bonds_accepted": 1, "angle_from_the_leaving_atom": 83}, {"atoms": "Ge6–O12", "group": "O(P)", "length_ang": 1.853, "bond_order": 0.57, "charge": -0.94, "hydrogen_bonds_accepted": 0, "angle_from_the_leaving_atom": 77}, {"atoms": "Ge6–O16", "group": "OH", "length_ang": 1.791, "bond_order": 0.75, "charge": -0.87, "hydrogen_bonds_accepted": 0, "angle_from_the_leaving_atom": 81}]}, {"point": "the products' complex", "molecules": "GeH₆PO₆F₃ + GeH₄O₄ + H₂O", "free_energy_at_25_C_kJ_per_mol": {"ωB97M-V": -53.4, "PBE0-D3(BJ)": -45.9, "r²SCAN-D4": -62.7, "LC-ωPBE-D3(BJ)": -49.3, "ωB97M-V in C-PCM": -53.9}, "energy_without_thermal_terms_by_ωB97M-V_kJ_per_mol": -133.7, "centre": "Ge6", "centre's_charge": 1.83, "centre's_neighbours": [{"atoms": "Ge6–O5", "group": "OH(Ge), which leaves", "length_ang": 5.124, "bond_order": 0, "charge": -0.87, "hydrogen_bonds_accepted": 0}, {"atoms": "Ge6–F7", "group": "F", "length_ang": 1.791, "bond_order": 0.57, "charge": -0.6, "hydrogen_bonds_accepted": 0}, {"atoms": "Ge6–F8", "group": "F", "length_ang": 1.818, "bond_order": 0.53, "charge": -0.59, "hydrogen_bonds_accepted": 1}, {"atoms": "Ge6–F9", "group": "F", "length_ang": 1.825, "bond_order": 0.52, "charge": -0.59, "hydrogen_bonds_accepted": 1}, {"atoms": "Ge6–O10", "group": "O(P)", "length_ang": 1.881, "bond_order": 0.52, "charge": -0.95, "hydrogen_bonds_accepted": 0}, {"atoms": "Ge6–O15", "group": "OH₂", "length_ang": 1.973, "bond_order": 0.43, "charge": -0.67, "hydrogen_bonds_accepted": 0}, {"atoms": "Ge6–O17", "group": "OH₂", "length_ang": 1.91, "bond_order": 0.49, "charge": -0.69, "hydrogen_bonds_accepted": 0}]}], "barrier": {"at_25_C_kJ_per_mol": {"ωB97M-V": 48.5, "PBE0-D3(BJ)": 46.0, "r²SCAN-D4": 46.1, "LC-ωPBE-D3(BJ)": 49.0, "ωB97M-V in C-PCM": 60.8}, "range_over_the_methods_kJ_per_mol": 14.8, "that_range_as_percent_of_ωB97M-V's_barrier": 30, "by_ωB97M-V_it_runs": "from intermediate 2 to saddle 3", "its_parts_by_ωB97M-V_kJ_per_mol": {"energy_in_a_vacuum": 14.3, "the_continuum": 35.1, "zero_point_energy": -1.7, "thermal_enthalpy": -1.7, "minus_T_times_entropy": 2.7}, "the_same_rise_by_the_structures'_B3LYP-D4_kJ_per_mol": 48.8}, "rates": [{"celsius": 25, "barrier_by_ωB97M-V_kJ_per_mol": 48.5, "log10_of_the_rate_per_second_with_1_mol_per_L_of_etchant": {"ωB97M-V": 4.3, "PBE0-D3(BJ)": 4.7, "r²SCAN-D4": 4.7, "LC-ωPBE-D3(BJ)": 4.2, "ωB97M-V in C-PCM": 2.1}}, {"celsius": 80, "barrier_by_ωB97M-V_kJ_per_mol": 49.2, "log10_of_the_rate_per_second_with_1_mol_per_L_of_etchant": {"ωB97M-V": 5.6, "PBE0-D3(BJ)": 6.0, "r²SCAN-D4": 6.0, "LC-ωPBE-D3(BJ)": 5.5, "ωB97M-V in C-PCM": 3.8}}, {"celsius": 160, "barrier_by_ωB97M-V_kJ_per_mol": 50.2, "log10_of_the_rate_per_second_with_1_mol_per_L_of_etchant": {"ωB97M-V": 6.9, "PBE0-D3(BJ)": 7.2, "r²SCAN-D4": 7.2, "LC-ωPBE-D3(BJ)": 6.8, "ωB97M-V in C-PCM": 5.4}}], "another_path": {"mechanism": "associative: the centre takes a new group, and the bond breaks afterwards", "points": ["the reactants' complex", "held point 1", "intermediate 1", "saddle 1", "intermediate 2", {"point": "saddle 4", "what": "Between the two ends of its descents, H22 moves from O12 to O5.", "unstable_mode_per_cm": "470i", "that_mode_mostly_changes": ["O12–H22", "O5–H22"], "free_energy_at_25_C_kJ_per_mol": {"ωB97M-V": -51.8, "PBE0-D3(BJ)": -48.2, "r²SCAN-D4": -66.5, "LC-ωPBE-D3(BJ)": -49.2, "ωB97M-V in C-PCM": -56.4}, "energy_without_thermal_terms_by_ωB97M-V_kJ_per_mol": -123.4, "note": "By ωB97M-V, with the thermal terms, it lies under a neighbouring minimum, and so is no barrier from that side.", "centre": "Ge6", "centre's_charge": 1.83, "centre's_neighbours": [{"atoms": "Ge6–O5", "group": "OH(Ge), which leaves", "length_ang": 1.941, "bond_order": 0.47, "charge": -0.83, "hydrogen_bonds_accepted": 0}, {"atoms": "Ge6–F7", "group": "F", "length_ang": 1.818, "bond_order": 0.53, "charge": -0.58, "hydrogen_bonds_accepted": 1, "angle_from_the_leaving_atom": 90}, {"atoms": "Ge6–F8", "group": "F", "length_ang": 1.793, "bond_order": 0.56, "charge": -0.61, "hydrogen_bonds_accepted": 0, "angle_from_the_leaving_atom": 178}, {"atoms": "Ge6–F9", "group": "F", "length_ang": 1.803, "bond_order": 0.54, "charge": -0.6, "hydrogen_bonds_accepted": 0, "angle_from_the_leaving_atom": 88}, {"atoms": "Ge6–O14", "group": "O(P)", "length_ang": 1.878, "bond_order": 0.53, "charge": -0.95, "hydrogen_bonds_accepted": 0, "angle_from_the_leaving_atom": 90}, {"atoms": "Ge6–O17", "group": "OH₂", "length_ang": 1.988, "bond_order": 0.42, "charge": -0.68, "hydrogen_bonds_accepted": 0, "angle_from_the_leaving_atom": 89}], "other_changing_bonds": [{"atoms": "O5–H22", "length_ang": 1.159, "bond_order": 0.46}, {"atoms": "O12–H22", "length_ang": 1.256, "bond_order": 0.37}]}, {"point": "intermediate 4", "what": "an adduct", "molecules": "Ge₂H₈PO₉F₃ + 2 H₂O", "free_energy_at_25_C_kJ_per_mol": {"ωB97M-V": -50.8, "PBE0-D3(BJ)": -45.1, "r²SCAN-D4": -61.9, "LC-ωPBE-D3(BJ)": -46.6, "ωB97M-V in C-PCM": -55.4}, "energy_without_thermal_terms_by_ωB97M-V_kJ_per_mol": -130.1, "centre": "Ge6", "centre's_charge": 1.83, "centre's_neighbours": [{"atoms": "Ge6–O5", "group": "OH(Ge), which leaves", "length_ang": 1.969, "bond_order": 0.43, "charge": -0.8, "hydrogen_bonds_accepted": 0}, {"atoms": "Ge6–F7", "group": "F", "length_ang": 1.814, "bond_order": 0.53, "charge": -0.58, "hydrogen_bonds_accepted": 1, "angle_from_the_leaving_atom": 89}, {"atoms": "Ge6–F8", "group": "F", "length_ang": 1.788, "bond_order": 0.57, "charge": -0.6, "hydrogen_bonds_accepted": 0, "angle_from_the_leaving_atom": 177}, {"atoms": "Ge6–F9", "group": "F", "length_ang": 1.812, "bond_order": 0.53, "charge": -0.6, "hydrogen_bonds_accepted": 0, "angle_from_the_leaving_atom": 85}, {"atoms": "Ge6–O14", "group": "O(P)", "length_ang": 1.859, "bond_order": 0.56, "charge": -0.95, "hydrogen_bonds_accepted": 0, "angle_from_the_leaving_atom": 91}, {"atoms": "Ge6–O17", "group": "OH₂", "length_ang": 1.98, "bond_order": 0.43, "charge": -0.67, "hydrogen_bonds_accepted": 0, "angle_from_the_leaving_atom": 89}]}, {"point": "saddle 5", "what": "Between the two ends of its descents, Ge6–O5 breaks and H29 moves from O15 to O16.", "unstable_mode_per_cm": "64i", "that_mode_mostly_changes": ["O5–Ge6"], "free_energy_at_25_C_kJ_per_mol": {"ωB97M-V": -6.3, "PBE0-D3(BJ)": -4.6, "r²SCAN-D4": -21.2, "LC-ωPBE-D3(BJ)": -3.1, "ωB97M-V in C-PCM": -5.7}, "energy_without_thermal_terms_by_ωB97M-V_kJ_per_mol": -84.2, "centre": "Ge6", "centre's_charge": 1.87, "centre's_neighbours": [{"atoms": "Ge6–O5", "group": "OH(Ge), which leaves", "length_ang": 3.148, "bond_order": 0.04, "charge": -0.86, "hydrogen_bonds_accepted": 0}, {"atoms": "Ge6–F7", "group": "F", "length_ang": 1.776, "bond_order": 0.59, "charge": -0.57, "hydrogen_bonds_accepted": 0, "angle_from_the_leaving_atom": 66}, {"atoms": "Ge6–F8", "group": "F", "length_ang": 1.832, "bond_order": 0.52, "charge": -0.59, "hydrogen_bonds_accepted": 1, "angle_from_the_leaving_atom": 84}, {"atoms": "Ge6–F9", "group": "F", "length_ang": 1.758, "bond_order": 0.62, "charge": -0.58, "hydrogen_bonds_accepted": 0, "angle_from_the_leaving_atom": 175}, {"atoms": "Ge6–O10", "group": "O(P)", "length_ang": 1.872, "bond_order": 0.55, "charge": -0.95, "hydrogen_bonds_accepted": 0, "angle_from_the_leaving_atom": 91}, {"atoms": "Ge6–O15", "group": "OH", "length_ang": 1.803, "bond_order": 0.7, "charge": -0.8, "hydrogen_bonds_accepted": 1, "angle_from_the_leaving_atom": 73}], "other_changing_bonds": [{"atoms": "O15–H29", "length_ang": 1.519, "bond_order": 0.18}, {"atoms": "O16–H29", "length_ang": 1.032, "bond_order": 0.64}]}, "the products' complex"], "barrier_at_25_C_kJ_per_mol": {"ωB97M-V": 52.7, "PBE0-D3(BJ)": 46.7, "r²SCAN-D4": 47.6, "LC-ωPBE-D3(BJ)": 50.9, "ωB97M-V in C-PCM": 57.7}}, "net_reaction": {"about": "That bond's reaction with the neutral reagent, between separate molecules in the continuum with no explicit water, each at 1 mol/L but for water, which is pure. Against eight measured equilibria, ωB97M-V's net reactions are 28 kJ/mol (109%) too favourable for the four in which HF replaces a borate's OH, and 6 (47%) off on average for the rest.", "smiles": "O=P(O)(O)O + [OH][Ge]([OH])([OH])[O][Ge]([F])([F])[F] >> O=P(O)(O)[O][Ge]([F])([F])[F] + [OH][Ge]([OH])([OH])[OH]", "free_energy_at_25_C_kJ_per_mol": {"ωB97M-V": 15.2, "PBE0-D3(BJ)": 14.8, "r²SCAN-D4": 15.2, "LC-ωPBE-D3(BJ)": 14.9, "CCSD(T)": 15.6, "ωB97M-V in C-PCM": 18.4}, "energy_without_thermal_terms_by_ωB97M-V_kJ_per_mol": 18.3}, "other_saddles_or_held_points": {"about": "These are the structures' own B3LYP-D4 energies, with no thermal terms, above the reactants' complex. None is on the paths above.", "list": [{"between": ["intermediate 1", "an adduct"], "is_a_saddle": true, "energy_kJ_per_mol": -4.4, "changing_bonds_ang": ["O–H 1.21", "O–H 1.21"]}]}, "starts_in_the_search": 8884, "series": ["Ge–OGe(OH)₃, with OH or F on the centre, in which what changes is the number of F groups on the centre", "MF₃–OM(OH)₃, in which what changes is the element M", "GeF₃–OGe(OH)₃ with each etchant"], "structures_ang": {"the separate cluster": ["O -0.801 -0.196 1.585", "Ge 0.491 0.680 0.755", "O 0.388 2.438 0.768", "O 2.125 0.389 1.344", "O 0.348 0.108 -0.941", "Ge -0.622 -1.066 -1.737", "F -0.204 -1.119 -3.414", "F -2.323 -0.745 -1.677", "F -0.423 -2.680 -1.141", "H -0.828 -0.021 2.542", "H -0.475 2.767 0.465", "H 2.325 -0.556 1.452"], "the reactants' complex": ["O -1.791 1.122 -0.826", "Ge -2.510 0.763 0.756", "O -1.908 1.749 2.076", "O -4.272 0.777 0.693", "O -2.111 -0.940 1.153", "Ge -2.160 -2.475 0.389", "F -2.765 -2.521 -1.233", "F -0.648 -3.312 0.425", "F -3.223 -3.524 1.276", "O -0.230 -0.939 -1.410", "P 1.248 -0.650 -0.932", "O 1.258 -0.593 0.642", "O 1.932 -2.002 -1.296", "O 1.833 0.572 -1.550", "O 4.452 -2.282 -0.806", "O 0.353 2.733 -0.832", "O 0.771 1.794 1.655", "H -1.094 1.838 -0.808", "H -0.916 1.806 2.051", "H -4.633 1.632 0.402", "H -0.840 -0.148 -1.312", "H 1.107 0.316 1.053", "H 2.925 -2.083 -1.087", "H 4.648 -2.284 0.145", "H 4.969 -1.543 -1.165", "H 0.467 3.571 -1.306", "H 0.971 2.076 -1.242", "H 0.738 2.354 0.840", "H 1.427 2.193 2.247"], "held point 1": ["O -0.006 -0.755 -2.120", "Ge 1.269 -1.683 -1.319", "O 0.680 -2.499 0.116", "O 2.028 -2.868 -2.386", "O 2.663 -0.600 -1.011", "Ge 3.213 0.524 0.159", "F 2.697 0.225 1.783", "F 4.944 0.503 0.207", "F 2.798 2.162 -0.210", "O -1.932 0.175 -0.626", "P -1.446 1.526 0.023", "O -0.114 1.213 0.797", "O -2.582 1.856 1.057", "O -1.226 2.648 -0.922", "O -0.370 -1.000 2.148", "O -3.001 -0.268 2.607", "O 0.568 1.714 -2.854", "H 0.295 0.139 -2.478", "H 0.254 -1.920 0.799", "H 1.387 -3.475 -2.792", "H -1.236 -0.263 -1.212", "H -0.135 0.378 1.365", "H -2.807 1.097 1.676", "H -1.322 -0.907 2.392", "H 0.117 -1.103 2.980", "H -3.709 -0.847 2.278", "H -3.233 -0.082 3.532", "H -0.060 2.167 -2.243", "H 0.267 1.942 -3.746"], "intermediate 1": ["O 1.491 -0.324 -1.137", "Ge 1.029 -1.441 0.160", "O -0.683 -1.897 -0.026", "O 2.107 -2.833 -0.003", "O 1.203 -0.781 1.791", "Ge 0.701 0.767 2.500", "F 1.774 2.157 2.205", "F -0.794 0.969 3.449", "F 1.574 0.427 4.036", "O -2.568 2.304 1.506", "P -1.760 1.320 0.571", "O -1.947 1.752 -0.845", "O -2.357 -0.099 0.895", "O -0.265 1.311 0.963", "O 2.902 1.774 -0.386", "O -0.526 0.468 -2.542", "O -1.583 -1.931 -2.620", "H 2.057 0.451 -0.831", "H -0.965 -2.022 -0.968", "H 1.902 -3.548 0.623", "H -2.425 2.151 2.459", "H -1.114 1.018 -1.899", "H -1.772 -0.855 0.569", "H 3.850 1.585 -0.302", "H 2.614 2.029 0.511", "H -0.999 -0.413 -2.684", "H 0.314 0.217 -2.014", "H -1.211 -2.544 -3.276", "H -2.548 -2.012 -2.703"], "saddle 1": ["O -2.519 -0.611 0.033", "Ge -1.967 1.075 -0.251", "O -3.446 1.937 -0.699", "O -1.249 1.815 1.176", "O -0.893 1.001 -1.655", "Ge 0.633 0.112 -1.865", "F 1.194 -1.527 -2.305", "F 2.033 1.145 -1.491", "F 0.679 0.529 -3.611", "O -0.744 -2.417 0.775", "P 0.671 -1.736 0.793", "O 1.652 -2.773 0.116", "O 1.155 -1.475 2.183", "O 0.583 -0.455 -0.057", "O -1.758 -1.927 -2.440", "O 2.246 0.669 2.800", "O 1.478 2.306 0.999", "H -3.401 -0.672 0.437", "H -3.367 2.898 -0.584", "H -0.278 1.974 1.087", "H -1.489 -1.777 0.561", "H 1.588 -2.781 -0.861", "H 1.802 -0.258 2.538", "H -1.198 -2.659 -2.142", "H -2.151 -1.576 -1.619", "H 3.214 0.562 2.777", "H 1.985 1.358 2.077", "H 1.801 2.029 0.117", "H 1.745 3.232 1.112"], "intermediate 2": ["O 2.746 0.601 0.292", "Ge 2.488 -1.135 -0.054", "O 1.860 -1.947 1.412", "O 4.013 -1.956 -0.413", "O 1.275 -1.375 -1.287", "Ge -0.065 -0.243 -1.810", "F 0.996 1.253 -1.808", "F 0.249 -0.507 -3.567", "F -1.351 -1.507 -1.781", "O -0.740 -1.773 1.532", "P -1.198 -0.312 1.230", "O -0.520 0.265 0.001", "O -0.890 0.608 2.438", "O -2.736 -0.420 1.110", "O -3.763 0.805 -0.924", "O -1.532 1.014 -2.381", "O 1.511 1.370 2.645", "H 2.278 1.129 -0.389", "H 2.364 -1.766 2.224", "H 4.509 -1.528 -1.130", "H 0.264 -1.897 1.573", "H -3.176 0.070 0.335", "H 0.099 0.936 2.528", "H -4.184 1.654 -0.708", "H -4.444 0.282 -1.381", "H -1.244 1.944 -2.382", "H -2.374 0.968 -1.839", "H 1.989 1.135 1.811", "H 1.577 2.334 2.723"], "saddle 2": ["O -1.260 3.192 -1.783", "Ge -0.332 1.999 -0.867", "O 0.734 2.873 0.225", "O 0.643 1.012 -2.006", "O -1.430 0.934 0.046", "Ge -0.974 -0.010 1.665", "F -0.418 -0.910 3.178", "F -2.597 0.327 2.384", "F -0.328 1.556 2.370", "O 2.918 -1.396 0.108", "P 1.615 -1.542 0.824", "O 1.907 -2.026 2.307", "O 0.782 -0.253 0.905", "O 0.722 -2.639 0.126", "O -1.565 -1.622 0.885", "O -2.903 -0.593 -1.093", "O 3.102 0.416 -1.583", "H -1.810 2.793 -2.479", "H 3.062 -0.375 -0.879", "H 0.468 1.225 -2.939", "H 1.154 -1.808 2.905", "H 0.561 2.580 1.145", "H 3.493 0.077 -2.409", "H -2.234 0.242 -0.652", "H -2.033 -2.165 1.539", "H -2.591 -0.814 -1.989", "H -2.569 -1.311 -0.478", "H 2.132 0.686 -1.781", "H -0.249 -2.451 0.326"], "intermediate 3": ["O 1.219 2.453 1.001", "Ge 1.258 0.961 1.973", "O -0.230 0.881 2.896", "O 2.754 1.011 2.895", "O 1.262 -0.507 0.906", "Ge -0.190 -1.354 -0.168", "F 0.111 -2.924 0.669", "F 1.091 -1.726 -1.386", "F -1.479 -2.072 -1.250", "O -2.074 1.653 -2.439", "P -1.406 1.481 -1.059", "O -0.707 2.843 -0.791", "O -0.386 0.352 -1.036", "O -2.503 1.210 0.016", "O -1.421 -0.806 1.124", "O -2.830 -0.651 -3.207", "O 3.521 -1.398 0.147", "H 2.083 2.687 0.616", "H 3.873 -2.083 0.740", "H 2.883 0.230 3.459", "H 0.019 2.784 -0.093", "H -0.832 0.245 2.434", "H -2.361 -1.243 -2.577", "H 2.199 -0.852 0.640", "H -1.928 -1.555 1.475", "H -2.425 0.751 -2.825", "H -2.496 -0.892 -4.086", "H 3.248 -1.874 -0.657", "H -2.253 0.396 0.583"], "saddle 3": ["O 1.635 2.630 -0.915", "Ge 2.108 0.935 -0.905", "O 3.820 0.763 -1.283", "O 1.165 0.065 -2.128", "O 1.677 0.158 0.672", "Ge -0.480 0.863 1.852", "F -2.051 1.221 2.593", "F -0.721 1.972 0.411", "F 0.018 -0.420 3.062", "O -1.232 -2.649 2.047", "P -0.870 -2.016 0.642", "O -1.059 -0.481 0.714", "O 0.662 -2.288 0.389", "O -1.723 -2.652 -0.396", "O -2.868 -1.085 -2.065", "O 0.632 2.077 2.556", "O -1.442 0.913 -2.089", "H 0.767 2.731 -0.474", "H 4.389 1.356 -0.764", "H 1.184 -0.902 -2.015", "H -0.818 -2.157 2.787", "H -2.428 -1.754 -1.425", "H 1.222 -1.473 0.505", "H -2.875 -1.483 -2.954", "H -2.235 -0.184 -2.085", "H 2.375 0.258 1.344", "H 1.080 1.707 3.334", "H -0.515 0.595 -2.223", "H -1.418 1.300 -1.190"], "the products' complex": ["O 2.614 3.404 0.725", "Ge 1.264 2.291 0.456", "O 1.246 0.945 1.629", "O 1.502 1.379 -1.065", "O -0.116 3.368 0.515", "Ge -0.793 -1.625 -0.417", "F -0.223 -3.273 -0.824", "F -1.969 -2.253 0.819", "F -2.059 -1.678 -1.731", "O -1.260 0.149 0.001", "P -2.639 0.817 0.197", "O -3.377 0.041 1.369", "O -2.576 2.263 0.504", "O -3.476 0.575 -1.129", "O 0.478 -0.899 -1.740", "O 2.875 -2.557 0.363", "O 0.601 -1.468 0.878", "H 3.478 2.961 0.688", "H 0.809 -0.527 1.179", "H 1.690 1.949 -1.830", "H -3.128 -0.909 1.404", "H 0.903 1.197 2.503", "H 1.487 -1.927 0.656", "H -1.006 2.924 0.501", "H 0.859 0.011 -1.493", "H 3.041 -2.576 -0.594", "H -3.241 -0.272 -1.570", "H 2.914 -3.487 0.641", "H 0.104 -0.824 -2.636"], "saddle 4": ["O -3.384 0.601 0.922", "Ge -2.415 -0.858 0.721", "O -3.246 -2.209 -0.049", "O -1.728 -1.216 2.324", "O -0.989 -0.460 -0.282", "Ge 0.727 -1.366 -0.289", "F 0.557 -1.651 -2.077", "F 2.320 -2.188 -0.231", "F -0.157 -2.879 0.133", "O 1.851 2.674 0.148", "P 1.148 1.716 -0.865", "O -0.369 1.799 -0.801", "O 1.715 2.180 -2.237", "O 1.604 0.270 -0.577", "O 1.699 1.412 2.461", "O 1.206 0.308 -3.931", "O 0.872 -1.034 1.665", "H -3.855 0.857 0.110", "H -4.155 -2.320 0.281", "H -2.081 -2.025 2.733", "H 1.822 2.314 1.089", "H -0.823 0.661 -0.529", "H 1.511 1.503 -2.985", "H 1.056 1.779 3.091", "H 2.540 1.370 2.948", "H 0.953 -0.433 -3.338", "H 0.424 0.472 -4.482", "H 1.207 -0.128 1.929", "H -0.009 -1.149 2.115"], "intermediate 4": ["O -3.725 0.388 0.703", "Ge -2.523 -0.890 0.719", "O -3.186 -2.396 0.096", "O -1.804 -0.964 2.342", "O -1.089 -0.381 -0.261", "Ge 0.653 -1.299 -0.269", "F 0.438 -1.621 -2.041", "F 2.211 -2.173 -0.204", "F -0.300 -2.770 0.192", "O 1.932 2.681 0.139", "P 1.109 1.780 -0.844", "O -0.381 1.944 -0.707", "O 1.659 2.218 -2.238", "O 1.531 0.308 -0.595", "O 1.894 1.380 2.450", "O 1.035 0.351 -3.920", "O 0.799 -0.947 1.674", "H -4.260 0.404 -0.110", "H -2.473 -3.047 -0.043", "H -2.234 -1.589 2.950", "H 1.948 2.308 1.071", "H -0.954 0.650 -0.437", "H 1.410 1.552 -2.974", "H 1.364 1.781 3.159", "H 2.777 1.248 2.834", "H 0.795 -0.385 -3.318", "H 0.232 0.530 -4.435", "H 1.225 -0.077 1.936", "H -0.084 -0.984 2.131"], "saddle 5": ["O 3.352 -1.838 -1.757", "Ge 2.061 -0.637 -1.545", "O 1.445 -0.464 -3.191", "O 2.744 0.868 -0.863", "O 0.747 -1.192 -0.508", "Ge -1.770 0.530 -1.290", "F -0.260 1.463 -1.243", "F -1.306 0.060 -3.000", "F -3.078 1.574 -1.826", "O -2.061 0.955 0.509", "P -1.160 0.981 1.769", "O -2.154 1.252 2.973", "O -0.269 2.243 1.801", "O -0.369 -0.293 1.929", "O -2.345 -1.151 -0.983", "O -1.622 -2.321 1.158", "O 2.206 1.967 1.541", "H 3.868 -1.973 -0.944", "H 2.551 1.368 2.222", "H 3.661 1.024 -1.143", "H -2.899 0.631 3.044", "H 0.491 -0.239 -3.208", "H 0.767 2.107 1.691", "H 0.676 -0.783 0.379", "H -2.244 -1.703 -1.778", "H -1.081 -1.527 1.582", "H -2.389 -2.509 1.730", "H 2.410 1.529 0.675", "H -1.973 -1.920 0.274"]}, "run_times": ["search by a learned potential (OrbMol-v2) plus a model of solvation (29 atoms): 756 s on 32 vCPUs (AMD EPYC).", "convergence of saddles, with the descents to their ends, by B3LYP-D4 in C-PCM water, in PySCF, 8 runs (29 atoms): 980 to 1,720 s each on 16 vCPUs (AMD EPYC, Intel Xeon).", "relaxation of the lowest candidates by B3LYP-D4 in C-PCM water, in PySCF, 6 runs (29 atoms): 806 to 957 s each on 16 vCPUs (AMD EPYC, Intel Xeon).", "vibrations by B3LYP-D4 in C-PCM water, in PySCF, 12 runs (29 atoms): 1,002 to 2,079 s each on 32 vCPUs (AMD EPYC, Intel Xeon).", "search by a learned potential (OrbMol-v2) plus a model of solvation, 3 runs (11 to 17 atoms): 84 to 428 s each on 16 vCPUs (AMD EPYC, Intel Xeon).", "relaxation of the lowest candidates by B3LYP-D4 in C-PCM water, in PySCF (12 atoms): 267 s on 8 vCPUs (AMD EPYC).", "vibrations by B3LYP-D4 in C-PCM water, in PySCF, 3 runs (11 to 17 atoms): 121 to 212 s each on 16 vCPUs (AMD EPYC, Intel Xeon).", "relaxation of the lowest candidates by B3LYP-D4 in C-PCM water, in PySCF, 4 runs (8 to 17 atoms): 66 to 596 s each on 4 vCPUs (AMD EPYC, Intel Xeon).", "search by a learned potential (OrbMol-v2) plus a model of solvation, 2 runs (8 to 9 atoms): 161 to 198 s each on 4 vCPUs (AMD EPYC, Intel Xeon).", "vibrations by B3LYP-D4 in C-PCM water, in PySCF, 2 runs (8 to 9 atoms): 79 to 126 s each on 4 vCPUs (AMD EPYC).", "def2-TZVPD single points in PySCF, in four functionals in SMD water, and in ωB97M-V also in C-PCM and a vacuum, 12 runs (29 atoms): 1,221 to 2,105 s each on 8 vCPUs (AMD EPYC, Intel Xeon).", "def2-TZVPD single points in PySCF, in four functionals in SMD water, and in ωB97M-V also in C-PCM and a vacuum, 5 runs (8 to 17 atoms): 103 to 238 s each on 4 vCPUs (AMD EPYC)."]}